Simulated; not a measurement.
{"formula": "CaAl4S7", "space_group": "Pmn2_1", "property": "point defect", "of": {"defect": "interstitial H"}, "method": {"name": "r²SCAN supercell at one k-point, searched from several starting structures in PBEsol, corrected for its size, and set against HSE06's band edges", "program": "VASP 6.6.1, with our DFT code for the band edges and the permittivity, and pydefect 0.10.1 for the correction", "known_error": "Hydrogen's levels were 0.07 eV from measured ones on average in eight semiconductors, though in wide gaps it came out deep where a shallow state is also seen; formation energies were 0.5 eV off for Schottky and Frenkel pairs, nearly all in halides, and a like calculation of neutral oxygen vacancies was 0.8 eV off."}, "notes": ["Charges from +1 to −1 were calculated, in a supercell of 96 atoms whose images lie 12.5 Å apart. There, at one mean-value k-point, away from Γ, VASP relaxed eleven defect structures with PBEsol, and then, with r²SCAN, the best at each charge that the defect held. A relaxation stops, often at its first step in the second functional, once it is predicted to gain under 4 meV more in the first or 8 meV in the second, and that gain is counted. One that runs out of steps may have up to 50 meV left. The size correction (after Kumagai and Oba) uses a static permittivity of 6.9 to 8.2 by axis.", "Only its likeliest places were calculated, so a lower one may have been missed. Only the nearest neighbours are listed, so longer bonds may be left out. HSE06 often makes so wide a gap too narrow, by a few tenths of an eV or, in the widest, by over 2 eV, so levels may lie further from one edge or both than is given, and one just inside the true gap may be missed. The edges' error also passes into the formation energies of charged states, and of those with a shallow or localised carrier.", "The remaining notes are on the crystal's structure and ground state.", "The gap in r²SCAN is typically 20 to 30% too narrow, by our tests."], "structure": {"cell": {"a": 15.119, "b": 6.263, "c": 6.065}, "sites": [["Ca", "2a", 0, 0.0793, 0], ["Al", "4b", 0.1203, 0.6522, 0.2228], ["Al", "4b", 0.2493, 0.8352, 0.7341], ["S", "2a", 0, 0.812, 0.3603], ["S", "4b", 0.1184, 0.7286, 0.8612], ["S", "4b", 0.1191, 0.3064, 0.3114], ["S", "4b", 0.2448, 0.8176, 0.3543]], "relaxed_in": "r²SCAN", "starting_structure": "a guess, made by putting other elements into another crystal's structure, and relaxing or resizing it with learned potentials"}, "values": {"host_band_gap_eV": 4.52, "stable_charges": [1, -1], "transition_levels": [{"charges": "+1/-1", "above_valence_band_eV": 2.46, "below_conduction_band_eV": 2.06}], "formation_energy_with_fermi_level_at_valence_band_top_eV": {"+1": -0.7, "-1": 4.21}, "formation_energy_with_fermi_level_in_mid_gap_eV": 1.55, "growth_for_these_energies": {"favours_the_defect": "most", "chemical_potentials_from_elements_at_0_K_eV": {"H": -0.71}, "in_equilibrium_with": ["H₂ gas at 1000 K and 1 bar"]}}, "ground_state": {"method": "r²SCAN", "program": "our DFT code", "energy_above_hull_meV_per_atom": 53, "magnetic_order": "none"}, "notes_on_the_results": {"notes": ["Aligned by the mean electrostatic potential, HSE06's valence-band top lies 0.45 eV below r²SCAN's, and its conduction-band bottom 0.16 eV above r²SCAN's, whose gap is 3.92 eV with the supercell's settings. Unless it is said below, a deep level stays put while those edges move, so its depth changes by that edge's shift.", "The level (+1/−1) takes more than one electron at once (negative U), and there the charge 0 lies 1.06 eV higher.", "At a charge of +1, it has 1 S at 1.36 Å. At a charge of −1, it has 2 Al at 1.84 to 1.93 Å and 1 Ca at 2.31 Å.", "With the Fermi level at the valence-band top, the formation energy is 2.81 eV at a charge of 0. By these runs that charge is never stable.", "H₂ is taken as no richer than at 1000 K and 1 bar, and all else is at 0 K. Steam and hydrogen's other gaseous compounds are counted only as solids at 0 K, so in a crystal that hydrogen reduces easily the true formation energy is higher. With the Fermi level less than 0.70 eV above the valence-band top, or less than 0.31 eV below the conduction-band bottom, its energy is below zero, so it would form until it had pushed the Fermi level back."]}, "run_times": {"this_property": ["Our DFT code, r²SCAN single point (24 atoms, 18 k-points): 22 s on 4 vCPUs (AMD EPYC).", "Our DFT code, HSE06 single point with band energies (24 atoms, 12 k-points, bands at 5 k-points): 2.7 min on 16 vCPUs (AMD EPYC).", "Our DFT code, r²SCAN single point with band energies (24 atoms, 36 k-points, bands at 4 k-points): 35 s on 4 vCPUs (AMD EPYC).", "Our DFT code, r²SCAN DFPT Γ-point phonons, permittivity and Born charges with their ground state (24 atoms, 18 k-points, further k-points of its own for the field's response): 76 s on 16 vCPUs (AMD EPYC).", "pydefect, finite-size charge corrections, 11 runs: 2 to 4 s each on 4 vCPUs (AMD EPYC), summing to 27 s.", "Its runs, timed or not, include those on the perfect crystal, and any on an element, but not those behind its hull of competing phases."]}}